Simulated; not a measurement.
{"material": "amorphous Zn₅₉In₂₂Sn₁₂Ga₇ oxide", "family": "amorphous oxide semiconductors", "design": {"base": "Zn", "second": "Sn", "second_percent": 12, "third": "In", "third_percent": 22, "fourth": "Ga", "fourth_percent": 7}, "nominal_atomic_percent": {"Ga": 3.09, "In": 9.71, "O": 55.85, "Sn": 5.3, "Zn": 26.05}, "method": "One cell of this glass, which learned potentials quenched from the melt and DFT then relaxed. One cell's values scatter about the glass's. Springs kept the hot anions from pairing. So fast a quench leaves more disorder than a real glass has, and the composition may really crystallise or unmix. VASP then calculated the cells in r²SCAN+rVV10 at one k-point, without spin. A cell counts as relaxed if no force is over 0.15 eV/Å. A learned potential proposes how the ions follow a strain or a field, and directions in which it slides are pinned. That can leave one cell's modulus a fifth too high. The moduli are Voigt's averages, an upper bound. Neighbours are counted within 1.32 times the cation's usual distance to its three nearest anions, and their means are over the cations. The mean bond length averages each kind of bond's median. The formation energy is from the elements' crystals and molecules, whose runs had their own cutoff and k-meshes, with no correction. The electrons' responses are plain r²SCAN's. The spectrum is of independent electrons on a finer mesh, with the empty bands raised by HSE06's shift. Tauc's line is fitted where α is 30,000 to 200,000 per cm, and no gap is given where it ends well below the cells' lowest transitions. The index is at 633 nm, from ε∞ in a finite field, with that spectrum's dispersion.", "check_against_measurements": {"summary": "Against measurements on dense films and bulk glasses of oxides and oxynitrides, this method's mean error, and its root-mean-square error in a change, were: density 1% low and 5% (45 cases); Young's modulus 18% low and 21% (29 cases); index 1% high and 3% (34 cases); dielectric constant κ 3% low and 37% (76 cases); Tauc gap 13% low and 23% (31 cases, and 1 with no value). Over amorphous materials of all sorts, they were 1% high and 2% for 50 bond lengths, and 1% high and 13% for 53 coordination numbers. No formation energy or thermal conductivity was compared.", "properties": {"density": {"bar": "met", "least_change_taken_as_resolved": "12%"}, "Young's modulus": {"bar": "missed, with an error in a change of 21% (23% among films), against a bar of 11% and 64% for predicting no change", "least_change_taken_as_resolved": "26%"}, "refractive index": {"bar": "missed, with an error in a change of 4.1% among films, against a bar of 3.5% and 19% for predicting no change", "least_change_taken_as_resolved": "7%"}, "dielectric constant κ": {"bar": "missed, with an error in a change of 37% (45% among films), against a bar of 15% and 90% for predicting no change", "least_change_taken_as_resolved": "57%"}, "mean bond length": {"bar": "missed, with an error in a change of 2.7% among films, against a bar of 2% and 22% for predicting no change", "least_change_taken_as_resolved": "4%"}, "mean coordination number": {"bar": "missed, with an error in a change of 13% (15% among films), against a bar of 10% and 69% for predicting no change", "least_change_taken_as_resolved": "17%"}}}, "atoms_in_the_cell": {"Ga": 3, "In": 9, "O": 53, "Sn": 5, "Zn": 25}, "density_g_per_cm3": 5.991, "youngs_modulus_gpa": 86.628, "mean_coordination": 4.69, "mean_bond_length_angstrom": 2.032, "formation_energy_ev_per_atom": -1.66, "bulk_modulus_gpa": 90.472, "shear_modulus_gpa": 32.314, "failures": [], "structure_from_the_learned_potential": {"cubic_cell_side_angstrom": 10.679, "positions_angstrom": {"Ga": [[4.988, 6.656, 1.014], [2.603, 7.962, 7.14], [6.896, 6.113, 6.9]], "In": [[3.061, 3.221, 0.242], [8.785, 8.883, 6.924], [10.385, 4.969, 0.461], [8.189, 2.701, 2.955], [7.838, 0.12, 4.317], [2.301, 10.11, 1.256], [8.304, 10.559, 0.979], [10.347, 5.907, 7.531], [2.528, 4.646, 5.527]], "O": [[5.991, 7.732, 10.485], [4.293, 10.444, 1.319], [6.299, 1.761, 4.07], [3.163, 6.508, 6.157], [5.015, 4.819, 0.949], [3.054, 4.58, 9.231], [7.249, 10.387, 6.328], [9.62, 9.763, 4.906], [8.365, 4.994, 7.144], [1.39, 1.254, 4.958], [6.907, 7.909, 7.295], [4.12, 8.784, 7.847], [9.097, 8.67, 0.48], [4.262, 0.537, 6.035], [10.021, 9.847, 8.334], [9.559, 1.151, 10.646], [3.823, 3.403, 6.916], [1.989, 9.224, 5.971], [6.142, 5.693, 5.288], [0.84, 4.293, 6.794], [1.986, 8.654, 2.774], [3.296, 7.267, 0.627], [8.32, 5.767, 0.73], [8.37, 4.563, 3.926], [6.86, 10.664, 10.116], [3.652, 2.457, 2.061], [3.914, 3.44, 4.386], [0.607, 7.012, 0.361], [0.009, 6.576, 3.0], [1.184, 9.991, 10.192], [1.107, 3.78, 4.211], [6.758, 10.264, 2.475], [1.773, 4.861, 1.128], [9.84, 7.27, 6.099], [8.128, 7.8, 3.468], [4.557, 2.334, 9.682], [8.93, 2.129, 5.204], [1.359, 1.556, 7.671], [5.7, 6.859, 2.668], [9.888, 3.543, 1.893], [6.911, 3.582, 9.495], [6.794, 2.479, 1.409], [3.173, 5.893, 3.446], [4.882, 8.681, 4.683], [1.385, 7.318, 8.445], [9.367, 2.033, 7.988], [10.362, 4.514, 9.173], [9.148, 0.822, 2.745], [1.242, 0.845, 2.32], [6.483, 2.83, 6.851], [9.242, 7.293, 8.817], [5.648, 5.725, 8.25], [1.244, 2.357, 10.248]], "Sn": [[0.087, 0.944, 9.078], [1.898, 6.706, 2.106], [10.67, 8.438, 9.698], [4.998, 3.864, 8.469], [4.998, 2.299, 5.593]], "Zn": [[5.337, 7.612, 8.605], [2.995, 8.993, 4.378], [7.235, 6.097, 3.723], [1.543, 3.445, 8.432], [0.177, 2.527, 5.887], [9.106, 7.295, 1.877], [10.323, 4.696, 3.531], [6.363, 1.796, 10.195], [5.334, 9.589, 6.435], [8.641, 3.678, 8.69], [7.928, 1.373, 7.0], [2.203, 2.29, 3.463], [2.347, 0.42, 6.455], [6.909, 4.344, 0.639], [7.869, 7.271, 10.143], [4.551, 6.706, 4.735], [6.192, 8.628, 3.206], [7.955, 3.776, 5.701], [5.481, 9.62, 0.167], [9.963, 7.914, 4.336], [0.141, 0.251, 3.901], [4.185, 4.324, 2.693], [2.333, 6.247, 9.884], [5.317, 1.275, 2.273], [0.114, 1.954, 1.232]]}}, "structure_relaxed_by_dft": {"cubic_cell_side_angstrom": 10.618, "positions_angstrom": {"Ga": [[4.806, 6.626, 1.143], [2.483, 7.899, 7.019], [6.877, 6.098, 6.927]], "In": [[3.089, 3.225, 0.283], [8.679, 8.829, 6.907], [10.318, 4.91, 0.48], [8.169, 2.719, 2.969], [7.81, 0.095, 4.304], [2.31, 10.006, 1.224], [8.234, 10.512, 0.985], [10.26, 5.828, 7.493], [2.517, 4.478, 5.63]], "O": [[5.853, 7.641, 10.386], [4.278, 10.413, 1.272], [6.267, 1.745, 4.039], [3.019, 6.457, 5.963], [4.887, 4.778, 0.845], [3.015, 4.509, 9.1], [7.135, 10.313, 6.292], [9.619, 9.796, 5.014], [8.296, 4.92, 7.165], [1.263, 1.515, 4.96], [6.808, 7.888, 7.322], [4.011, 8.701, 7.715], [8.975, 8.627, 0.482], [4.144, 0.446, 5.727], [9.903, 9.76, 8.324], [9.451, 1.216, 10.594], [3.657, 3.135, 6.91], [1.892, 9.175, 5.825], [6.265, 5.703, 5.248], [0.72, 4.17, 6.676], [1.934, 8.635, 2.78], [3.196, 7.372, 0.526], [8.317, 5.703, 0.755], [8.457, 4.556, 3.975], [6.819, 10.611, 10.037], [3.652, 2.467, 2.168], [4.277, 3.846, 4.517], [0.49, 6.98, 0.432], [0.054, 6.567, 3.059], [1.111, 9.892, 10.163], [1.551, 4.163, 3.826], [6.714, 10.219, 2.474], [1.815, 4.901, 0.986], [9.747, 7.221, 6.091], [8.224, 7.91, 3.535], [4.517, 2.275, 9.655], [8.738, 2.101, 5.214], [1.321, 1.458, 7.658], [6.128, 6.792, 2.381], [9.924, 3.51, 1.967], [6.851, 3.58, 9.448], [6.762, 2.523, 1.439], [3.6, 6.194, 2.975], [4.911, 8.516, 4.609], [1.325, 7.227, 8.38], [9.32, 1.97, 7.908], [10.355, 4.417, 9.127], [9.116, 0.821, 2.742], [1.268, 0.794, 2.342], [6.326, 2.784, 6.857], [9.118, 7.177, 8.795], [5.472, 5.644, 8.08], [1.297, 2.262, 10.247]], "Sn": [[0.091, 0.868, 9.097], [1.868, 6.696, 2.078], [10.535, 8.332, 9.661], [4.938, 3.758, 8.379], [4.925, 2.243, 5.491]], "Zn": [[5.169, 7.518, 8.571], [3.065, 8.94, 4.313], [7.401, 6.144, 3.739], [1.511, 3.365, 8.405], [10.536, 2.325, 6.185], [9.093, 7.275, 1.904], [10.38, 4.653, 3.633], [6.336, 1.805, 10.184], [5.289, 9.463, 6.358], [8.599, 3.612, 8.699], [7.769, 1.36, 7.007], [2.088, 2.339, 3.367], [2.264, 0.435, 6.32], [6.816, 4.398, 0.65], [7.732, 7.205, 10.149], [4.575, 6.531, 4.729], [6.231, 8.523, 3.157], [7.785, 3.796, 5.674], [5.444, 9.522, 0.125], [10.084, 7.97, 4.383], [0.154, 0.29, 3.914], [4.239, 4.303, 2.69], [2.338, 6.174, 9.812], [5.299, 1.237, 2.278], [0.123, 1.907, 1.26]]}}, "run_times": ["melt and quench on the learned potential PET-MAD-S 1.6 (with VASP's single points, to correct its pressure), 6 runs (95 to 102 atoms): 1,978 to 5,152 s each on 16 vCPUs (AMD EPYC, Intel Xeon).", "r²SCAN+rVV10 relaxation in VASP, 6 runs (95 to 102 atoms): 679 to 4,135 s each on 16 vCPUs (AMD EPYC, Intel Xeon).", "r²SCAN response to a field in VASP, 4 runs (95 to 102 atoms): 2,877 to 5,097 s each on 16 vCPUs (AMD EPYC).", "r²SCAN+rVV10 force constants in VASP, 4 runs (95 to 102 atoms): 1,727 to 2,035 s each on 16 vCPUs (AMD EPYC).", "r²SCAN+rVV10 elastic constants in VASP, 6 runs (95 to 102 atoms): 2,312 to 3,794 s each on 16 vCPUs (AMD EPYC, Intel Xeon).", "HSE06 levels in VASP, 4 runs (95 to 102 atoms): 229 to 406 s each on 16 vCPUs (AMD EPYC, Intel Xeon).", "r²SCAN optical spectrum in VASP, 4 runs (95 to 102 atoms): 1,632 to 1,962 s each on 16 vCPUs (AMD EPYC, Intel Xeon)."]}